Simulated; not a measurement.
{"formula": "Bi2FeTiO6", "space_group": "C2/c", "property": "band gap", "method": {"name": "HSE06, without phonons or spin–orbit coupling, but for the values that name the coupling", "program": "dft", "known_error": "In our tests on 44 magnetic insulators of 3d metals, HSE06 missed the measured gap, mostly an edge of absorption, by 0.7 eV on average, and was usually too wide."}, "notes": ["HSE06's band edges were sought on its k-mesh, at points where the ground state's bands lie at or near their edges, and where its own levels pointed to a narrower gap. So a place that symmetry doesn't fix is usually taken from those bands, and is only rough.", "That is with the moments along c, and is only an estimate, since a magnet's band edges may be other states in the two methods.", "Coordinates of k are in the reciprocal axes of the conventional cell.", "The remaining notes are on the crystal's structure and ground state.", "r²SCAN+U can choose the wrong magnetic order, or give one to a crystal that really has none."], "values": {"band_gap_eV": 2.05, "gap_type": "indirect", "valence_top_at": "near k = (0, 0.4, 0)", "conduction_bottom_at": "zone-boundary point k = (1, 0, 0)", "least_direct_gap_eV": 2.09, "least_direct_gap_at": "zone-boundary point k = (0.5, 0.5, −0.5)", "band_gap_with_spin_orbit_eV": 1.8, "sizes_of_the_largest_moments_within_atomic_spheres_μB": {"Fe": 3.46}}, "structure": {"cell": {"a": 9.652, "b": 5.585, "c": 9.757, "beta": 105.85}, "sites": [["Bi", "8f", 0.1341, 0.2091, 0.6262], ["Fe", "4e", 0, 0.2471, 0.25], ["Ti", "4c", 0.25, 0.25, 0], ["O", "8f", 0.0844, 0.1857, 0.079], ["O", "8f", 0.1598, 0.0449, 0.8384], ["O", "8f", 0.1653, 0.4595, 0.3904]], "relaxed_in": "r²SCAN+U (U = 2.5 eV on Fe and 1.4 eV on Ti)", "starting_structure": "a calculated one from the Open Quantum Materials Database"}, "ground_state": {"method": "r²SCAN+U", "program": "dft", "energy_above_hull_meV_per_atom": 45, "band_gap_eV": 1.64, "band_gap_with_spin_orbit_eV": 1.39, "magnetic_order": "antiferromagnetic"}, "notes_on_the_results": {"notes": ["The gap with spin–orbit coupling is HSE06's, less the 0.25 eV that the coupling takes from the gap in r²SCAN+U on this structure.", "The remaining notes are on the crystal's structure and ground state.", "Another structure of this formula, one from the Materials Project in space group P1, lies 5 meV per atom below the crystal."]}, "run_times": {"this_property": ["HSE06 single point with band energies, 2 runs (20 atoms, 30 k-points, bands at 4 k-points, spin-polarised): 89 s to 1.9 min each on 16 vCPUs (Intel Xeon).", "PBEsol+U single point, 2 runs (20 atoms, 15 k-points, spin-polarised): 21 to 22 s each on 4 vCPUs (Intel Xeon).", "PBEsol+U search for the lowest filling of the orbitals (20 atoms, 15 k-points, spin-polarised, light settings): 2.2 min on 4 vCPUs (Intel Xeon).", "Together these used 65 vCPU-minutes."]}}